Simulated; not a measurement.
{"formula": "NaAlO2", "space_group": "R-3m", "property": "electric field gradients and quadrupole couplings", "method": {"name": "r²SCAN", "program": "dft", "known_error": "In our tests on 74 crystals, 83 quadrupole couplings of various elements lay typically 10% from the measured ones, and within 25% four times in five, though small ones can be far off."}, "notes": ["The gradients are for atoms at rest. Vzz is the tensor's principal value of largest size. A coupling is the size of eQVzz/h, for the isotope's tabulated quadrupole moment Q (Stone, IAEA, INDC(NDS)-0833, 2021).", "The remaining notes are on the crystal's structure and ground state.", "The measured crystal that matches it was made under high pressure, and may be only metastable at normal pressure.", "A real form can lie above another if it is made at high pressure or temperature. DFT can also misrank two forms, as r²SCAN puts rutile above anatase, and hcp Co above bcc.", "The gap in r²SCAN is typically 20 to 30% too narrow, by our tests."], "structure": {"cell": {"a": 2.865, "c": 15.842}, "sites": [["Na", "3a", 0, 0, 0], ["Al", "3b", 0, 0, 0.5], ["O", "6c", 0, 0, 0.2298]], "relaxed_in": "r²SCAN", "starting_structure": "a measured one from the Crystallography Open Database"}, "values": {"sites": {"Na": {"Vzz_1e21_V_per_m2": -1.83, "asymmetry": 0.0, "isotope": "23Na", "quadrupole_coupling_size_MHz": 4.61, "highest_NQR_line_MHz": 2.3}, "Al": {"Vzz_1e21_V_per_m2": 0.81, "asymmetry": 0.0, "Vzz_axis": "along c", "isotope": "27Al", "quadrupole_coupling_size_MHz": 2.86, "highest_NQR_line_MHz": 0.858}, "O": {"Vzz_1e21_V_per_m2": -1.49, "asymmetry": 0.0, "isotope": "17O", "quadrupole_coupling_size_MHz": 0.92, "highest_NQR_line_MHz": 0.276}}}, "ground_state": {"method": "r²SCAN", "program": "dft", "energy_above_hull_meV_per_atom": 29, "magnetic_order": "none"}, "notes_on_the_results": {"notes": ["By Löwdin's projections, Al's p orbital along the axis of Vzz holds 0.46 electrons, and the two across it 0.43 each on average. These counts move charge from anions to cations, so they compare only between sites with like neighbours, and to about 0.03 electron. In our tests an imbalance of under 0.2 electron followed the gradient poorly.", "The remaining notes are on the crystal's structure and ground state.", "The crystal lies 29 meV per atom above another structure of this formula, one from the Materials Project in space group Pna2_1."]}, "run_times": {"this_property": ["r²SCAN single point with electric field gradients (4 atoms, 1,323 k-points): 3 s on 4 vCPUs (AMD EPYC).", "r²SCAN single point (4 atoms, 1,323 k-points): 3 s on 4 vCPUs (AMD EPYC).", "Together these used 24 vCPU-seconds."]}}